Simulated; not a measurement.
{"formula": "K2YPuTe4", "space_group": "P2/m", "property": "magnetic ordering temperature, exchange couplings and magnons", "method": {"name": "r²SCAN+rVV10 fit to collinear orders' energies, with a classical Monte Carlo", "program": "The DFT code and UppASD 6.0.2", "known_error": "Our tests had too few crystals with such spins to give its error."}, "notes": ["These values belong to the calculated collinear order, which may well not be the real one, and another order would have others.", "The couplings are from the energies of collinear orders, with the relaxed crystal held. 16 runs were made, in cells of up to 32 atoms. The k-meshes have 24 to 48 points.", "The Curie–Weiss temperature is much rougher than an ordering temperature, and can have the wrong sign where couplings compete.", "With the same couplings, quantum spins S would have mean-field and Curie–Weiss temperatures (S + 1)/S times as large as these classical ones.", "The remaining notes are on the crystal's structure and ground state.", "A partly filled 5f shell has several states in r²SCAN, and a calculation can end in one that is up to 0.1 eV per atom above the lowest, with another gap and another ranking of the magnetic orders.", "With moments on an open 5f shell, the gap in r²SCAN+rVV10 was typically one to two thirds of HSE06's in our tests, both without spin–orbit coupling, which may narrow them.", "r²SCAN+rVV10 can choose the wrong magnetic order, or give one to a crystal that really has none."], "caution": "Some of these results are doubtful; see the notes after them.", "structure": {"cell": {"a": 7.811, "b": 4.544, "c": 8.479, "beta": 108.03}, "sites": [["K", "1a", 0, 0, 0], ["K", "1e", 0.5, 0.5, 0], ["Y", "1f", 0, 0.5, 0.5], ["Pu", "1g", 0.5, 0, 0.5], ["Te", "2m", 0.2333, 0, 0.7124], ["Te", "2n", 0.2577, 0.5, 0.2863]], "relaxed_in": "r²SCAN+rVV10", "starting_structure": "a calculated one from the Alexandria database"}, "values": {"neel_temperature_K": null}, "ground_state": {"method": "r²SCAN+rVV10", "program": "dft", "energy_above_hull_meV_per_atom": 0, "magnetic_order": "antiferromagnetic"}, "notes_on_the_results": {"notes": ["Because of the f moments of Pu, none of the figures below is given as a value.", "They are fitted to E = −Σ J e·e over pairs of unit vectors, so a positive J favours parallel spins. There are 5 couplings, out to 9.1 Å, which take in those of longer bonds. Of the couplings, 2 are too small to tell from none, and taken as none. The fit misses the energies by 0.10 meV per spin, where those energies span 4.6 meV per spin. So large a misfit could hide weak couplings that matter, so the results are rough. The spins are Pu 5.0 μB, by the orders' net moments. Spin–orbit coupling is left out, and the functional describes the f moments of Pu badly, so what follows may be far from the truth. One of the orders lies 2.9 meV per spin below the calculated order.", "The chief couplings in meV, each with the first atom's number of such neighbours and how their spins lie: Pu–Pu −0.81 (2 at 4.54 Å, opposed), −0.21 (2 at 7.81 Å, parallel), −1.68 (2 at 9.09 Å, parallel).", "All of one atom's couplings add up to: Pu −2.15 meV. In such a sum each counts as positive where it favours this order. In the model, parallel spins lie 1.6 meV per spin above this order, with the structure held.", "Cooled in UppASD, the model ends in a spiral or canted state, 3.0 meV per spin below this order. In that state the Pu–Pu pairs at 4.54 Å that are opposed in this order have a mean cosine of −0.12, and the Pu–Pu pairs at 9.09 Å that are parallel in this order have a mean cosine of −0.97.", "In a classical Monte Carlo (UppASD) the cooled state orders at 4.4 K, against 15 K in mean field. That state isn't the collinear order that was calculated. In one direction its order has next to no stiffness, since its layers or chains are hardly coupled or since couplings cancel, and a lone layer or chain of such spins never quite orders. So the Monte Carlo's figure is only an estimate: the temperature at which the order spreads across the finite sample that was simulated, or across one of its layers. Whether and where the real crystal orders would depend on its anisotropy and on quantum fluctuations, which are left out. The Curie–Weiss temperature is −21 K for these classical spins.", "The remaining notes are on the crystal's structure and ground state.", "The ground state's moments on plutonium are the spins alone, without the orbital moments that spin–orbit coupling brings. The real moments on plutonium, and their order, may be quite different, or they may vanish."]}, "run_times": {"this_property": ["r²SCAN+rVV10 single point, 16 runs (spin-polarised): from 74 s (16 atoms, 36 k-points) to 15 min (32 atoms, 24 k-points) on 16 vCPUs (Intel Xeon), summing to 59 min.", "UppASD, classical Heisenberg Monte Carlo temperature scan with the model's ground state (2 spins and 6 couplings per cell, supercells of some thousands of spins): 52 s on 16 vCPUs (AMD EPYC).", "Together these used 16 vCPU-hours."]}}